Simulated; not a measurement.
{"formula": "Zn(NH3)2Cl", "space_group": "C2/c", "property": "electric field gradients and quadrupole couplings", "method": {"name": "r²SCAN+rVV10", "program": "dft", "known_error": "In our tests on 74 crystals, 83 quadrupole couplings of various elements lay typically 10% from the measured ones, and within 25% four times in five, though small ones can be far off."}, "notes": ["The gradients are for atoms at rest. Vzz is the tensor's principal value of largest size. A coupling is the size of eQVzz/h, for the isotope's tabulated quadrupole moment Q (Stone, IAEA, INDC(NDS)-0833, 2021). A site's number counts its element's sites in the structure's order.", "Our tests had no ²H, and no ¹⁴N in a molecule. Where water or a CH₃, NH₃ or NH₄ group turns, a measured coupling is an average, and can be far smaller."], "caution": "The crystal's structure or ground state is in some doubt; see the notes after the results.", "structure": {"cell": {"a": 8.863, "b": 15.675, "c": 3.631, "beta": 111.94}, "sites": [["Zn", "4e", 0, 0.0595, 0.25], ["N", "8f", 0.1828, 0.1456, 0.4626], ["H", "8f", 0.1323, 0.1997, 0.5295], ["H", "8f", 0.2182, 0.3687, 0.2883], ["H", "8f", 0.2658, 0.3353, 0.7329], ["Cl", "4e", 0, 0.6993, 0.25]], "relaxed_in": "r²SCAN+rVV10", "starting_structure": "a calculated one from the Alexandria database"}, "values": {"sites": {"Zn": {"Vzz_1e21_V_per_m2": 12.9, "asymmetry": 0.16, "isotope": "67Zn", "quadrupole_coupling_size_MHz": 38.1, "highest_NQR_line_MHz": 11.4}, "N": {"Vzz_1e21_V_per_m2": -4.37, "asymmetry": 0.12, "isotope": "14N", "quadrupole_coupling_size_MHz": 2.16, "highest_NQR_line_MHz": 1.68}, "H1": {"Vzz_1e21_V_per_m2": 3.0, "asymmetry": 0.05, "isotope": "2H", "quadrupole_coupling_size_MHz": 0.207, "highest_NQR_line_MHz": 0.158}, "H2": {"Vzz_1e21_V_per_m2": 3.31, "asymmetry": 0.09, "isotope": "2H", "quadrupole_coupling_size_MHz": 0.228, "highest_NQR_line_MHz": 0.176}, "H3": {"Vzz_1e21_V_per_m2": 3.39, "asymmetry": 0.05, "isotope": "2H", "quadrupole_coupling_size_MHz": 0.234, "highest_NQR_line_MHz": 0.179}, "Cl": {"Vzz_1e21_V_per_m2": -4.15, "asymmetry": 0.28, "Vzz_axis": "at 62° to the line to its nearest atom, an H", "isotope": "35Cl", "quadrupole_coupling_size_MHz": 8.21, "highest_NQR_line_MHz": 4.15}}}, "ground_state": {"method": "r²SCAN+rVV10", "program": "dft", "energy_above_hull_meV_per_atom": 70, "magnetic_order": "none"}, "notes_on_the_results": {"notes": ["By Löwdin's projections, Cl's p orbital along the axis of Vzz holds 1.93 electrons, and the two across it 1.89 each on average. These counts move charge from anions to cations, so they compare only between sites with like neighbours, and to about 0.03 electron. In our tests an imbalance of under 0.2 electron followed the gradient poorly.", "At Zn, N, H1, H2 and H3, a coarser mesh of k-points may change the gradient by up to a quarter, or by 0.04 × 10²¹ V/m² where it is small.", "The remaining notes are on the crystal's structure and ground state.", "The ground state's bands, in r²SCAN+rVV10, touch or overlap only slightly, and that functional can close a real gap."]}, "run_times": {"this_property": ["r²SCAN+rVV10 single point with electric field gradients, 2 runs (20 atoms): 6 s (384 k-points) and 9 s (768 k-points) on 16 vCPUs (AMD EPYC).", "r²SCAN+rVV10 single point (20 atoms, 384 k-points): 19 s on 16 vCPUs (Intel Xeon).", "Together these used 9.1 vCPU-minutes."]}}